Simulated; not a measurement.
{"property": "adsorption energy beyond DFT", "adsorbate": "EtOH", "adsorbate_name": "ethanol", "adsorbate_formula": "C2H6O", "surface": "Ru(0001), with a quarter layer of O in hcp hollows (2×2)", "series": ["Adsorption of water and the alcohols, ROH, on Ru(0001), with a quarter layer of O in hcp hollows (2×2), changing the group R", "Adsorption of ethyl compounds, EtX, on Ru(0001), with a quarter layer of O in hcp hollows (2×2), changing the head group X", "Adsorption of EtOH on metals with adsorbed O, changing the metal, with its usual cover of O", "Adsorption of EtOH on the metals, nitrides and oxides that meet in selective deposition, changing the surface", "Adsorption of EtOH on Ru(0001), changing how the surface is ended"], "definition": "The energy of the slab with one adsorbate, less those of the relaxed clean slab and the free adsorbate, so that a negative one means binding. It has no zero-point, thermal or spin–orbit term.", "slab": "The slab was cut from the bulk crystal, with 4 atomic layers. The lowest 2 are held at the bulk's places. Its cell has 64 Ru and 4 O, and one adsorbate on one side, which is 0.99 per nm².", "structures": "A value beyond DFT is from single points on r²SCAN+rVV10's lattice and structures, and not at its own minimum. The structure with the adsorbate is the lowest found in which it stays whole, from poses that learned potentials proposed. Its O is bonded to 1 Ru of the surface. It donates 1 hydrogen bond.", "methods": {"RPA": "Exact exchange and the RPA's correlation on PBEsol's orbitals, with PAW, cutoffs of 570 eV for the orbitals and 200 eV for the response, and the DFT code's own corrections for that cutoff and for the mesh. It takes the whole slab, without spin, in a cell 24 Å high, with a shifted 2×2 mesh, and the free adsorbate in a box. The slab has Fermi–Dirac smearing of 0.1 eV.", "the functionals": "Plane-wave PAW DFT, with a dipole correction and Gaussian smearing of 0.2 eV, extrapolated to none. r²SCAN+rVV10 relaxed the slabs at a cutoff of 570 eV with a shifted 2×2 mesh, and their energies are single points with a shifted 3×3 mesh. rev-vdW-DF2 and vdW-DF2 each relaxed the lowest structure and its references again, with no search of its own (so a looser form may be lower in it) and with the slab scaled to its own lattice, at 510 eV (570 for vdW-DF2). The free adsorbate is in a box, at Γ with 0.01 eV of smearing, relaxed from a conformer that the learned potential OrbMol chose. The DFT code's cutoffs are the middle of a smooth edge, and its single points have its search for lower electronic states. The slab's runs have no spin."}, "known_errors": {"beyond DFT": "This sort of face and adsorbate is unchecked against measurements. Against 16 measured energies of NH₃ and small organic molecules on Cu, Ag, Au and Pt, RPA erred by 0.12 eV (18%) on average, and missed our marks for changes between like cases; r²SCAN+rVV10 erred by 0.22 eV (31%) in the same cases. In tests of convergence alone, a finer mesh or a higher response cutoff moved the RPA by 0.01 eV (1%) on average.", "the functionals": "This sort of face wasn't checked against measurements. On others r²SCAN+rVV10 mostly bound small adsorbates too strongly, with mean errors of 23% for atoms, radicals and CO on bare metals, 31% for other molecules there and 41% on bare conducting compounds. Against the RPA on its own structures, on Cu, Ru, Mo and TiN, r²SCAN+rVV10 bound molecules more strongly by 0.42 eV on average (44%, in 38 cases), and atoms and radicals by 0.45 eV (12%, in 17). rev-vdW-DF2 did so by 21% and 13%. In 70 random cases, two searches that were at least as thorough as this one differed by over 0.05 eV in five (by up to 1.2 eV, or about 50%), and in a sixth only one of them found a minimum with the molecule whole. So a lower structure is missed in a few per cent or more. In 25 cases, 1.3 to 2 times the area moved the energy by 0.02 eV on average (1%), and 0.19 at most. On ten metallic faces two more held layers moved CO's and O's energies by 0.06 eV on average (2%), and by 0.13 at most."}, "adsorption_energy_eV": {"RPA": -0.97, "r²SCAN+rVV10": -1.23, "rev-vdW-DF2": -1.04, "vdW-DF2": -0.86}, "agreement": "All the methods agree on the sign.", "structure": {"about": "In Å, from the slab's nearest atom, with z along the outward normal.", "cell_ang": [[10.788, 0.0, 0.0], [-5.394, 9.343, 0.0], [0.0, 0.0, 28.0]], "adsorbate": ["C 1.58 2.89 2.55", "C 2.82 2.19 2.05", "O 2.52 1.27 0.97", "H 0.86 2.16 2.95", "H 1.10 3.46 1.76", "H 1.84 3.57 3.36", "H 3.54 2.90 1.63", "H 3.32 1.62 2.83", "H 1.68 0.81 1.16"], "nearest_atoms_of_the_slab": ["O 0.00 0.00 0.00", "Ru 2.64 1.54 -1.22", "O 2.66 4.66 -0.03", "Ru 1.38 -0.86 -1.18", "Ru 1.22 3.85 -1.17", "Ru 4.09 3.84 -1.17", "Ru -0.06 1.63 -1.18", "O 5.35 -0.02 -0.04", "Ru 3.93 -0.85 -1.17", "Ru 5.36 1.63 -1.17", "Ru -1.31 3.83 -1.16"]}, "run_times": ["the RPA on PBEsol's orbitals, in the DFT code (77 atoms): 185 s on one H200.", "the RPA on PBEsol's orbitals, in the DFT code (68 atoms): 197 s on one H100.", "the RPA on PBEsol's orbitals, for the free adsorbate, in the DFT code (9 atoms): 27 s on one H100."]}